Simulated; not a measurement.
{"formula": "CuZnGe2O6", "space_group": "C2/c", "property": "electric field gradients and quadrupole couplings", "method": {"name": "r²SCAN+U (U = 3 eV on Cu)", "program": "dft", "known_error": "In our tests on 74 crystals, none a known magnet or with a U, 83 quadrupole couplings lay typically 10% from the measured ones, but small ones can be far off, and in four salts with nearly degenerate d orbitals Fe's Mössbauer splittings were mostly 1.6 to 3 times too large."}, "notes": ["The gradients are for atoms at rest. Vzz is the tensor's principal value of largest size. A coupling is the size of eQVzz/h, for the isotope's tabulated quadrupole moment Q (Stone, IAEA, INDC(NDS)-0833, 2021). A site's number counts its element's sites in the structure's order.", "The gradients are those of the magnetic state, whose order, uneven filling of the orbitals or slight distortion can give a site a gradient or an asymmetry that the structure's symmetry forbids. Where it makes a site's atoms differ, the largest is given. An NQR line leaves out the hyperfine field of that order, which would split it.", "The remaining notes are on the crystal's structure and ground state.", "In our tests on ten oxides and oxychlorides of divalent Cu, the gap in r²SCAN with a U missed measured ones by 0.4 eV on average, and was from 1.0 too narrow to 0.4 too wide.", "r²SCAN+U can choose the wrong magnetic order, or give one to a crystal that really has none."], "caution": "Some of these results are doubtful; see the notes after them.", "values": {"sites": {"Cu": {"Vzz_1e21_V_per_m2": 19.9, "asymmetry": 0.0, "Vzz_axis": "towards a neighbouring O", "isotope": "63Cu", "quadrupole_coupling_size_MHz": 106, "highest_NQR_line_MHz": 53.0}, "Zn": {"Vzz_1e21_V_per_m2": -3.1, "asymmetry": 0.65, "isotope": "67Zn", "quadrupole_coupling_size_MHz": 9.13, "highest_NQR_line_MHz": 2.56}, "Ge": {"Vzz_1e21_V_per_m2": -8.82, "asymmetry": 0.35, "isotope": "73Ge", "quadrupole_coupling_size_MHz": 41.8, "highest_NQR_line_MHz": 6.9}, "O1": {"Vzz_1e21_V_per_m2": 9.24, "asymmetry": 0.08, "isotope": "17O", "quadrupole_coupling_size_MHz": 5.72, "highest_NQR_line_MHz": 1.71}, "O2": {"Vzz_1e21_V_per_m2": 10.4, "asymmetry": 0.87, "isotope": "17O", "quadrupole_coupling_size_MHz": 6.43, "highest_NQR_line_MHz": 1.74}, "O3": {"Vzz_1e21_V_per_m2": -11.0, "asymmetry": 0.8, "isotope": "17O", "quadrupole_coupling_size_MHz": 6.8, "highest_NQR_line_MHz": 1.86}}}, "structure": {"cell": {"a": 9.786, "b": 9.078, "c": 5.162, "beta": 103.98}, "sites": [["Cu", "4e", 0, 0.2671, 0.25], ["Zn", "4e", 0, 0.907, 0.25], ["Ge", "8f", 0.1991, 0.4072, 0.7728], ["O", "8f", 0.1173, 0.0896, 0.1344], ["O", "8f", 0.1157, 0.2548, 0.6058], ["O", "8f", 0.14, 0.4338, 1.0715]], "relaxed_in": "r²SCAN+U (U = 3 eV on Cu)", "starting_structure": "a calculated one from the Alexandria database"}, "ground_state": {"method": "r²SCAN+U", "program": "dft", "energy_above_hull_meV_per_atom": 39, "magnetic_order": "antiferromagnetic"}, "notes_on_the_results": {"notes": ["By Löwdin's projections, Cu's d orbitals hold 9.23 electrons, and dxy + dx²−y² − (dxz + dyz)/2 − dz² is +0.73, with z along the axis of Vzz. These counts move charge from anions to cations, so they compare only between sites with like neighbours, and to about 0.03 electron. A positive imbalance makes Vzz more positive, but uneven p orbitals, which aren't counted, often outweigh it.", "Where the asymmetry is near 1, Vzz's sign and axis say little.", "The remaining notes are on the crystal's structure and ground state.", "The crystal's relaxation moved far from the starting structure.", "The electrons with a U may settle in several states, and this is the lowest that a search found in this cell."]}, "run_times": {"this_property": ["r²SCAN+U single point with electric field gradients (20 atoms, 180 k-points, spin-polarised): 41 s on 16 vCPUs (AMD EPYC).", "r²SCAN+U single point (20 atoms, 180 k-points, spin-polarised): 56 s on 16 vCPUs (AMD EPYC).", "Together these used 26 vCPU-minutes."]}}